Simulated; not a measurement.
{"formula": "YBiSe3", "space_group": "P2_1/m", "property": "point defect", "of": {"defect": "Bi on Se's site", "site": ["Se", "2e", 0.748, 0.25, -0.0154]}, "method": {"name": "HSE06 supercell at one k-point, with the atoms held where r²SCAN+rVV10 left them after a search in PBEsol, and corrected for its size", "program": "VASP 6.6.1, with our DFT code for the band gap and the permittivities, and pydefect 0.10.1 for the correction"}, "notes": ["Charges from +3 to −1 were calculated, in a supercell of 50 atoms whose images lie 10.9 Å apart. There, at one mean-value k-point, away from Γ, VASP relaxed 19 defect structures with PBEsol, and then, with r²SCAN+rVV10, the best at each charge that the defect held. A relaxation stops, often at its first step in the second functional, once it is predicted to gain under 4 meV more in the first or 8 meV in the second, and that gain is counted. One that runs out of steps may have up to 50 meV left. The size correction (after Kumagai and Oba) uses a static permittivity of 12 to 38 by axis. Of three sites it is on the one that is lowest at a charge of −1, by 1.31 and 1.71 eV in PBEsol. Its other charges were started only there, and on another site its levels may differ.", "Only the nearest neighbours are listed, so longer bonds may be left out.", "The remaining notes are on the crystal's structure and ground state.", "Without spin–orbit coupling, the gap in r²SCAN+rVV10 of a compound of Pb, Bi or Po can be far wider than the real one, as it is in PbTe and Bi₂Te₃.", "With spin–orbit coupling a gap in r²SCAN+rVV10 is usually too narrow, so it needn't be nearer the real one than the gap without."], "structure": {"cell": {"a": 7.117, "b": 4.118, "c": 10.389, "beta": 100.81}, "sites": [["Y", "2e", 0.235, 0.25, 0.4784], ["Bi", "2e", 0.3505, 0.25, 0.8555], ["Se", "2e", 0.5559, 0.25, 0.3531], ["Se", "2e", 0.748, 0.25, -0.0154], ["Se", "2e", 0.9761, 0.25, 0.6638]], "relaxed_in": "r²SCAN+rVV10", "starting_structure": "a calculated one from the Alexandria database"}, "values": {"host_band_gap_eV": 1.92, "stable_charges": [3, 0, -1], "further_charges_may_be_stable": true, "transition_levels": [{"charges": "+3/0", "above_valence_band_eV": 0.57, "below_conduction_band_eV": 1.35}, {"charges": "0/-1", "above_valence_band_eV": 0.76, "below_conduction_band_eV": 1.16}]}, "ground_state": {"method": "r²SCAN+rVV10", "program": "our DFT code", "energy_above_hull_meV_per_atom": 36, "magnetic_order": "none"}, "notes_on_the_results": {"notes": ["VASP then ran HSE06 on five of the defect's structures and on the perfect cell, with the atoms held. Those are the states that were stable in r²SCAN or might become so, and the hybrid hasn't tested any other charge. The valence-band top is the perfect cell's highest level, moved by r²SCAN's step from its k-point to the true top, and the gap of 1.9 eV is HSE06's by our DFT code. These values leave out spin–orbit coupling, which narrows the ground state's gap by 0.78 eV.", "As the Fermi level rises through the gap, the defect's charge goes from +3 to 0, then −1. (+3/0) lies 0.57 eV above the valence-band top and 1.35 eV below the conduction-band bottom. It takes more than one electron at once (negative U), and there the charge +2 lies 0.30 eV higher and +1 lies 0.09 eV higher. (0/−1) lies 0.76 eV above the valence-band top and 1.16 eV below the conduction-band bottom.", "Counting from the valence-band top, the study from r²SCAN+rVV10's energies, in the same gap, has (+3/0) at 0.49 eV; (0/−1) at 0.77 eV.", "At a charge of −1, it has 3 Bi at 3.02 to 3.06 Å and 1 Se at 3.56 Å, where Se had 3 Bi at 2.82 to 2.89 Å, and lies 0.5 Å off the site. At a charge of 0, with one unpaired electron and 56% of the atoms' spin on one Bi, it has 3 Bi at 3.10 to 3.24 Å and 3 Se at 3.44 to 3.72 Å, where Se had 3 Bi at 2.82 to 2.89 Å, and lies 0.6 Å off the site. At a charge of +3, it has 3 Se at 2.75 to 2.78 Å, where Se had 3 Bi at 2.82 to 2.89 Å (of which 3 Bi are now 4.00 to 4.34 Å away), and lies 1.7 Å off the site."], "on_the_method": {"known_error": "This sort of defect wasn't checked systematically, but donors' levels deeper than 0.1 eV were 0.3 eV from measured ones on average, and anion vacancies' 0.5 eV."}}, "run_times": {"this_property": ["Our DFT code, r²SCAN single point, 2 runs (10 atoms): 10 s (36 k-points) and 18 s (144 k-points) on 4 vCPUs (AMD EPYC).", "Our DFT code, r²SCAN single point with band energies (10 atoms, 36 k-points, bands at 89 k-points): 8 s on 16 vCPUs (AMD EPYC).", "Our DFT code, r²SCAN single point with band energies, 2 runs (10 atoms, 36 k-points): 14 s (bands at 19 k-points) and 16 s (bands at 41 k-points) on 4 vCPUs (AMD EPYC).", "Our DFT code, HSE06 single point with band energies (10 atoms, 36 k-points, bands at 5 k-points): 2.4 min on 16 vCPUs (AMD EPYC).", "Our DFT code, r²SCAN single point with band energies (10 atoms, 72 k-points, bands at 4 k-points): 16 s on 4 vCPUs (AMD EPYC).", "Our DFT code, r²SCAN DFPT Γ-point phonons, permittivity and Born charges with their ground state (10 atoms, 48 k-points, further k-points of its own for the field's response): 1.7 min on 16 vCPUs (AMD EPYC).", "pydefect, finite-size charge corrections, 25 runs: 2 to 4 s each on 4 vCPUs (AMD EPYC), summing to 67 s.", "Its runs, timed or not, include those on the perfect crystal, and the semilocal search for the defect's structures."]}}